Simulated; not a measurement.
{"formula": "Mg3In4Sn", "space_group": "C2/m", "property": "relaxed structure and formation energy", "method": {"name": "r²SCAN", "program": "dft", "known_error": "On alloys and other crystals with few anions or none in our tests, it missed measured formation enthalpies by 0.05 eV per atom and volumes by 1.5% on average. Its competing phases and elements may have used any of our builds. Put on one zero, their energies agreed within 0.13 meV per atom in nine of ten, but about one magnetic run in fifty ended in another state."}, "notes": ["A learned potential took the relaxation's first steps, and DFT finished it. No distortion of lower symmetry was looked for, except any that an order of spins or orbitals brings, so the crystal may be unstable against one.", "The values with spin–orbit coupling rest on a further run, with no atom moved. All the others leave it out.", "The hull is built from a list of measured and predicted phases of these elements, in the same method. Most of those were relaxed by a learned potential and then loosely by DFT, which in a few left the potential's cell as it was.", "The states at the Fermi level are averaged over about 0.1 eV.", "A label such as Mg1 counts that element's sites, in the structure's order.", "The formation energy is relative to hcp Mg, tetragonal In and grey Sn.", "r²SCAN puts grey tin, the reference for Sn, about 0.1 eV per atom too far below white tin, the metal (against the real difference in Mehl et al., arXiv:2010.07168). So a metal's formation energy can be about 0.1 eV too high for each Sn atom, as our fit to measured intermetallics also finds, with a wide scatter. That changes its energy above the hull only where elemental Sn is a competing phase."], "structure": {"cell": {"a": 25.968, "b": 3.227, "c": 4.861, "beta": 98.39}, "sites": [["Mg", "2a", 0, 0, 0], ["Mg", "4i", 0.2128, 0, 0.2265], ["In", "4i", 0.3296, 0, 0.3054], ["In", "4i", 0.3996, 0, 0.8586], ["Sn", "2d", 0, 0.5, 0.5]], "relaxed_in": "r²SCAN", "before_relaxation": {"source": "a calculated one from the Alexandria database", "space_group": "C2/m", "cell": {"a": 25.763, "b": 3.23, "c": 5.026, "beta": 98.25}, "sites": [["Mg", "2a", 0, 0, 0], ["Mg", "4i", 0.2128, 0, 0.2358], ["In", "4i", 0.3304, 0, 0.2923], ["In", "4i", 0.398, 0, 0.8396], ["Sn", "2d", 0, 0.5, 0.5]]}}, "values": {"formation_energy_eV_per_atom": -0.028, "energy_above_hull_meV_per_atom": 112, "cohesive_energy_eV_per_atom": 2.28, "band_gap_eV": 0.0, "states_at_fermi_level_per_eV_per_atom": 0.44, "unenhanced_sommerfeld_coefficient_mJ_per_K2_per_mol_of_atoms": 1.03, "density_g_per_cm3": 5.36, "volume_Å3_per_atom": 25.19, "magnetic_order": "none", "formation_energy_with_spin_orbit_eV_per_atom": -0.03, "band_gap_with_spin_orbit_eV": 0.0, "states_at_fermi_level_with_spin_orbit_per_eV_per_atom": 0.44, "dimensions_of_bonding": 3, "is_polar": false, "nearest_neighbours_Å": {"Mg–Sn": 2.92, "Mg–In": 3.0, "In–In": 3.02}, "neighbours": {"Mg1": "4 Sn at 2.92 Å, 4 In at 3.06 Å and 2 Mg at 3.23 Å", "Mg2": "7 In at 3.00 to 3.31 Å and 6 Mg (2 at 3.23, 2 at 3.45 and 2 at 3.53 Å)", "In1": "5 Mg (1 at 3.00, 2 at 3.11 and 2 at 3.12 Å) and 4 In (1 at 3.02, 1 at 3.03 and 2 at 3.23 Å)", "In2": "4 In (1 at 3.02, 1 at 3.03 and 2 at 3.23 Å), 4 Mg (2 at 3.06 and 2 at 3.31 Å) and 1 Sn at 3.34 Å", "Sn": "4 Mg at 2.92 Å, 2 Sn at 3.23 Å and 2 In at 3.34 Å"}, "lowest_mixture_of_other_formulas": [{"formula": "Mg2In5", "space_group": "P4/mbm", "share_of_atoms": 0.438, "formation_energy_eV_per_atom": -0.096, "structure_is_by_analogy": true}, {"formula": "Mg2Sn", "space_group": "Fm-3m", "share_of_atoms": 0.375, "formation_energy_eV_per_atom": -0.26, "structure_is_from": "the Materials Project"}, {"formula": "In", "share_of_atoms": 0.188}], "energy_above_that_mixture_meV_per_atom": 112}, "notes_on_the_results": {"notes": ["Another structure of this formula, one from Alexandria in space group C2/m too but with its atoms arranged differently, lies 49 meV per atom below the crystal. That structure has a formation energy of −0.077 eV per atom and 23.7 Å³ per atom, and is listed with 8 atoms in its primitive cell. On its own mesh of k-points, that structure's gap is zero in r²SCAN.", "No moments survive from a start with parallel spins."]}, "run_times": {"relaxation_and_ground_state": ["The learned potential PET-MAD, first guess at the structure, which DFT may not use (8 atoms): 9 s on 4 vCPUs (AMD EPYC).", "r²SCAN single point, 2 runs (8 atoms): 16 s (49 k-points, spin-polarised) and 16 s (196 k-points, light settings) on 4 vCPUs (Intel Xeon).", "r²SCAN single point (8 atoms, 196 k-points, spin-polarised, light settings): 11 s on 16 vCPUs (AMD EPYC).", "r²SCAN relaxation, 3 runs (8 atoms): from 12 s (192 k-points, 4 steps) to 71 s (450 k-points, 15 steps) on 16 vCPUs (Intel Xeon), summing to 1.9 min.", "r²SCAN single point with band energies (8 atoms, 240 k-points, bands at 324 k-points): 25 s on 16 vCPUs (AMD EPYC).", "r²SCAN single point with density of states (8 atoms, 100 k-points, 800-point k-mesh for the density of states): 22 s on 16 vCPUs (Intel Xeon).", "r²SCAN+SOC single point with density of states (8 atoms, 100 k-points, 800-point k-mesh for the density of states): 20 s on 16 vCPUs (Intel Xeon).", "Together these used 53 vCPU-minutes."]}}